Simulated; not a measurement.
{"formula": "SrPt2Al5", "space_group": "Immm", "property": "Bader charges", "method": {"name": "r²SCAN, with Bader's analysis of the density", "program": "our DFT code", "known_error": "In our tests on over 100 crystals, our DFT code's and VASP's mean charges of an element differed by 0.01 e in the median, and by about 0.3 e at most, in perchlorates, where our DFT code's match a calculation with all the electrons."}, "notes": ["Sites are numbered by element in the order of the structure's list, and are given only where an element's atoms differ by 0.05 e or more.", "A Bader charge is not an oxidation state: in a salt it's usually smaller, and in an alloy it also counts how the atoms share the space.", "Our own script averages the atoms' charges, and gives any maximum of the density on a bond between two like atoms of a non-metal or metalloid to those atoms.", "Electrons between the atoms, as in an electride, count as an atom's unless the density has a maximum there.", "The values leave out spin–orbit coupling."], "structure": {"cell": {"a": 4.112, "b": 7.338, "c": 10.077}, "sites": [["Sr", "2a", 0, 0, 0], ["Pt", "4j", 0.5, 0, 0.2629], ["Al", "2d", 0.5, 0, 0.5], ["Al", "8l", 0, 0.189, 0.3419]], "relaxed_in": "r²SCAN", "starting_structure": "a calculated one, made by putting other elements into a structure from the Materials Project or the Crystallography Open Database and relaxing it with the learned potential PET-OMat"}, "values": {"mean_charges_e": {"Sr": 1.39, "Pt": -4.25, "Al": 1.42}, "charges_of_unlike_sites_e": {"Al1": 1.52, "Al2": 1.4}, "mean_basin_volumes_Å3": {"Sr": 18.9, "Pt": 39.2, "Al": 11.0}}, "ground_state": {"method": "r²SCAN", "program": "our DFT code", "energy_above_hull_meV_per_atom": 15, "magnetic_order": "none"}, "run_times": {"this_property": ["Our DFT code, r²SCAN single point with Bader charges (8 atoms, 576 k-points): 22 s on 4 vCPUs (AMD EPYC)."]}}